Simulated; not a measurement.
{"formula": "In4GeSe4", "space_group": "Pa-3", "property": "effective masses", "method": {"name": "r²SCAN+rVV10 without spin–orbit coupling or phonons, as the bare bands' conductivity masses, averaged over each edge's carriers at 300 K", "program": "The DFT code and BoltzTraP2 26.3.1", "known_error": "In our tests against HSE06 with spin–orbit coupling, r²SCAN's mean masses were 8% off for the electrons of 12 semiconductors and 13% off for the holes of nine, which were mostly too light."}, "notes": ["The distance to the next band is the least at one k-point, among the states within 0.1 eV of the edge.", "Spin–orbit coupling on its heavy atoms can change the masses markedly.", "Spin–orbit coupling splits a degenerate valence top, and in our tests on nine cubic crystals made the holes' density-of-states mass 1.8 times lighter.", "The remaining notes are on the crystal's structure and ground state.", "The gap in r²SCAN+rVV10 is typically 20 to 30% too narrow, by our tests."], "values": {"electron_mass_mₑ": 0.13, "electron_density_of_states_mass_mₑ": 0.12, "effective_density_of_conduction_states_at_300_K_per_cm3": 1.1e+18, "conduction_bottom_at": "Γ", "distance_to_the_next_conduction_band_eV": 0.89, "hole_mass_mₑ": 1.2, "hole_density_of_states_mass_mₑ": 2.5, "effective_density_of_valence_states_at_300_K_per_cm3": 1e+20, "valence_top_at": "Γ", "distance_to_the_next_valence_band_eV": 0.0}, "structure": {"cell": {"a": 12.564}, "sites": [["In", "8c", 0.2207, 0.2207, 0.2207], ["In", "24d", 0.0403, 0.5604, 0.7216], ["Ge", "8c", 0.0997, 0.0997, 0.0997], ["Se", "8c", 0.4252, 0.4252, 0.4252], ["Se", "24d", 0.073, 0.7389, 0.1692]], "relaxed_in": "r²SCAN+rVV10", "starting_structure": "a calculated one from the Materials Project"}, "ground_state": {"method": "r²SCAN+rVV10", "program": "dft", "energy_above_hull_meV_per_atom": 6, "magnetic_order": "none"}, "notes_on_the_results": {"notes": ["Three bands meet at the valence top, to within 5 meV."]}, "run_times": {"this_property": ["r²SCAN+rVV10 single point with band energies, 6 runs (72 atoms, 2×2×2 k-mesh): from 25 s (bands at 6 k-points) to 11 min (bands at 320 k-points) on 16 vCPUs (AMD EPYC), summing to 29 min.", "BoltzTraP2, band interpolation and Boltzmann transport (72 atoms, 9 bands, 230 irreducible k-points): 3 s on 4 vCPUs (AMD EPYC).", "Together these used 7.8 vCPU-hours."]}}